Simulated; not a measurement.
{"series": "IrI2*, on the clean faces of conductors", "what_changes": "the face", "about": "These values are gathered from the members' own records, and the series may have further members that aren't given here. A pair of members is compared in the methods that have both. The methods disagree on it if two put it in opposite orders, each by more than any stated margin, and it's otherwise too close to tell if one is within that margin. Signs are counted likewise. A percentage is null where the mean size is within the margin. Agreement between methods doesn't show that they're right.", "quantities": [{"quantity": "the energy of Ir(solid) + 2 HI(g) → IrI2* + H2(g), in eV", "methods_and_checks": ["Plane-wave PAW DFT. rev-vdW-DF2 made the structures and vibrations, from starts that learned potentials proposed, and r²SCAN+rVV10, optB88-vdW and RPBE are single points on those structures. optB88-vdW is close kin to rev-vdW-DF2, so their agreement shows little, and RPBE has no dispersion, so it binds large fragments too weakly. A star marks what is adsorbed. Each fragment is alone in its cell on a clean face, where a film that grows is crowded and rough. Energies are electronic, with no zero-point energy unless they say so. Against 9 binding energies of H, O and small molecules on Ru, Rh and Ir, derived from measurements, the mean absolute error was 0.33 eV (29% of the mean size) in rev-vdW-DF2, 0.49 (43%) in r²SCAN+rVV10, 0.33 (29%) in optB88-vdW and 0.29 (25%) in RPBE. In rev-vdW-DF2, all of them were too strong. RPBE's error is mostly that of NH₃ and two alkanes, which it binds too weakly or not at all. In rev-vdW-DF2, 7 differences between them of over 0.2 eV (0.61 on average) were 25% off, and 100% had the right sign. So rev-vdW-DF2 missed our pass mark (0.2 eV and 25%, with differences under 50% off and 85% right in sign). Trends between faces are barely tested. No measured case had a halogen, a precursor or a large ligand, or was on Mo or a compound. In all 26 whole reactions that were checked against tabulated enthalpies (of metal halides, carbonyls and RuO₄), all four methods put the way from the gaseous precursor to the film too far uphill, by a mean 1.6 to 1.9 eV a molecule (47% to 57% of the mean size). Their spread doesn't show this error, and how it's shared among the steps is unknown."], "members": [{"member": "Ir(111)", "rev-vdW-DF2": -2.25, "r²SCAN+rVV10": -2.6, "optB88-vdW": -2.3, "RPBE": -1.16}, {"member": "IrAl(110)", "rev-vdW-DF2": -2.51, "r²SCAN+rVV10": -2.84, "optB88-vdW": -2.61, "RPBE": -1.66}, {"member": "IrSi(011)", "rev-vdW-DF2": -2.35, "r²SCAN+rVV10": -2.54, "optB88-vdW": -2.45, "RPBE": -1.43}], "agreement": {"margin": 0.05, "all methods but RPBE": {"on_each_member's_sign": {"agree": 3, "disagree": 0}, "on_each_pair's_order": {"agree": 2, "disagree": 1}}, "all methods": {"on_each_member's_sign": {"agree": 3, "disagree": 0}, "on_each_pair's_order": {"agree": 2, "disagree": 1}}, "r²SCAN+rVV10 against rev-vdW-DF2": {"on_each_member's_sign": {"agree": 3, "disagree": 0}, "on_each_pair's_order": {"agree": 2, "disagree": 1}, "mean_difference": -0.29, "mean_absolute_difference_as_percent_of_the_mean_size": 12.2, "mean_absolute_difference_in_changes_between_members_as_percent_of_their_mean_size": 61.5}, "optB88-vdW against rev-vdW-DF2": {"on_each_member's_sign": {"agree": 3, "disagree": 0}, "on_each_pair's_order": {"agree": 3, "disagree": 0}, "mean_difference": -0.0833, "mean_absolute_difference_as_percent_of_the_mean_size": 3.5, "mean_absolute_difference_in_changes_between_members_as_percent_of_their_mean_size": 19.2}, "RPBE against rev-vdW-DF2": {"on_each_member's_sign": {"agree": 3, "disagree": 0}, "on_each_pair's_order": {"agree": 3, "disagree": 0}, "mean_difference": 0.953, "mean_absolute_difference_as_percent_of_the_mean_size": 40.2, "mean_absolute_difference_in_changes_between_members_as_percent_of_their_mean_size": 92.3}}}]}